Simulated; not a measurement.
{"formula": "HfRuIr2", "space_group": "P4/mmm", "property": "band gap", "method": {"name": "HSE06, without phonons or spin–orbit coupling", "program": "dft", "known_error": "In our tests HSE06 closed several narrow gaps, of up to 0.3 eV, and an optical one of 0.75 eV. A zero can also be false where the real crystal has a lower symmetry."}, "structure": {"cell": {"a": 3.941, "c": 3.927}, "sites": [["Hf", "1a", 0, 0, 0], ["Ru", "1c", 0.5, 0.5, 0], ["Ir", "2e", 0, 0.5, 0.5]], "relaxed_in": "r²SCAN", "starting_structure": "a calculated one from the Alexandria database"}, "values": {"band_gap_eV": 0.0, "band_gap_with_spin_orbit_eV": null}, "ground_state": {"method": "r²SCAN", "program": "dft", "energy_above_hull_meV_per_atom": 62, "band_gap_eV": 0.0, "band_gap_with_spin_orbit_eV": 0.0, "magnetic_order": "none"}, "notes_on_the_results": {"notes": ["HSE06 with spin–orbit coupling wasn't run, since so plain a metal would have no gap with it either."]}, "run_times": {"this_property": ["HSE06 single point with band energies (4 atoms, 250 k-points, bands at 7 k-points): 12 s on 16 vCPUs (AMD EPYC)."]}}